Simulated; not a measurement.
{"formula": "NaYTiO4", "space_group": "Pbcm", "property": "dielectric response", "method": {"name": "r²SCAN perturbation theory, at 0 K", "program": "dft"}, "notes": ["The indices and the reflectance, at normal incidence, hold well below the gap and above the vibrations, and the polarisability is by Clausius and Mossotti's relation. A single permittivity is a mean over directions, and the single index and the reflectance follow from the mean electronic permittivity. The principal indices are listed lowest first, and the birefringence is their spread.", "Tensors have x along a and y in the plane of a and b, and a Born tensor is that of the atom at its site's listed position, with a row for each direction of the field. An element's sites are numbered in the structure's order.", "The listed frequencies are harmonic, at Γ and transverse, with each degenerate set given once, and a negative one is imaginary. Stability away from Γ wasn't calculated.", "The remaining notes are on the crystal's structure and ground state.", "The gap in r²SCAN is typically 20 to 30% too narrow, by our tests."], "structure": {"cell": {"a": 12.363, "b": 5.375, "c": 5.243}, "sites": [["Na", "4d", 0.0865, 0.0033, 0.25], ["Y", "4d", 0.3937, 0.0248, 0.25], ["Ti", "4d", 0.2366, 0.5089, 0.25], ["O", "4c", 0.2566, 0.25, 0], ["O", "4c", 0.7113, 0.25, 0], ["O", "4d", 0.0969, 0.5482, 0.25], ["O", "4d", 0.4355, 0.4305, 0.25]], "relaxed_in": "r²SCAN", "starting_structure": "a calculated one from the Materials Project"}, "values": {"static_permittivity": null, "electronic_permittivity": 4.02, "ionic_permittivity": null, "refractive_index": 2.01, "principal_refractive_indices": [1.938, 2.025, 2.054], "birefringence": 0.116, "reflectance_below_the_gap": 0.112, "electronic_polarisability_Å3_per_formula_unit": 10.4, "static_permittivity_tensor": null, "electronic_permittivity_tensor": [[3.75, 0, 0], [0, 4.22, 0], [0, 0, 4.1]], "born_charges_e": [{"site": "Na", "mean": 1.2, "tensor": [[1.46, -0.08, 0], [0.02, 1.07, 0], [0, 0, 1.07]]}, {"site": "Y", "mean": 3.49, "tensor": [[3.33, 0.08, 0], [-0.05, 3.77, 0], [0, 0, 3.38]]}, {"site": "Ti", "mean": 4.92, "tensor": [[3.86, -0.27, 0], [0.16, 5.54, 0], [0, 0, 5.36]]}, {"site": "O1", "mean": -2.67, "tensor": [[-1.37, 0, 0], [0, -3.35, -1.32], [0, -1.57, -3.29]]}, {"site": "O2", "mean": -2.63, "tensor": [[-1.41, 0, 0], [0, -3.36, 1.03], [0, 1.0, -3.11]]}, {"site": "O3", "mean": -1.94, "tensor": [[-3.38, 0.17, 0], [0.29, -1.23, 0], [0, 0, -1.21]]}, {"site": "O4", "mean": -2.37, "tensor": [[-2.48, -0.33, 0], [-0.43, -2.44, 0], [0, 0, -2.2]]}], "infrared_active_frequencies_cm-1": [-60, 88, 103, 143, 155, 162, 165, 176, 177, 190, 203, 221, 241, 246, 257, 259, 318, 323, 343, 355, 422, 464, 465, 507, 532, 536, 592, 593, 627, 768, 840, 848], "permittivity_that_each_adds": null, "other_optical_frequencies_cm-1": [-103, 27, 54, 95, 99, 112, 120, 122, 134, 135, 157, 158, 170, 173, 175, 181, 182, 198, 211, 214, 230, 241, 248, 274, 277, 281, 294, 306, 319, 325, 326, 335, 375, 379, 391, 398, 459, 464, 470, 479, 512, 530, 532, 559, 592, 627, 769, 848, 908], "highest_polar_longitudinal_frequency_cm-1": 916}, "ground_state": {"method": "r²SCAN", "program": "dft", "energy_above_hull_meV_per_atom": 21, "magnetic_order": "none"}, "notes_on_the_results": {"notes": ["The static permittivity is too unsure to count as a result. A vibration at Γ is imaginary, at 103i cm⁻¹, so in r²SCAN the crystal would distort, unless zero-point motion or heat holds it. The ions' response holds only at a minimum. Moving the atoms along the vibration at 103i cm⁻¹ would lower the space group to P2_12_12. From the electrons and the real vibrations alone, the static permittivity would be 10.1 along a, 21.2 along b and 24.6 along c, with a mean of 18.6. That leaves out a polar vibration that came out imaginary or at zero, so a real crystal's value may be far higher for a field along that vibration's dipole.", "The lowest optical vibration's kinetic energy is 68% O and 31% Y, and the highest one's 75% O and 25% Ti.", "By site, the lowest vibration's kinetic energy is 43% O4, 31% Y and 13% O1.", "The structure's symmetry forbids piezoelectricity."], "on_the_method": {"known_error": "In our tests against measurements, in r²SCAN, electronic permittivities under 5, in transition metals' compounds, were typically 10% off (4 crystals)."}}, "run_times": {"this_property": ["r²SCAN DFPT Γ-point phonons, permittivity and Born charges with their ground state (28 atoms, 48 k-points, further k-points of its own for the field's response): 86 s on 16 vCPUs (AMD EPYC)."]}}